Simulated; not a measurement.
{"formula": "RbIO3", "space_group": "R3m", "property": "lattice thermal conductivity", "of": {"temperature_K": 600}, "method": {"name": "the phonons' Boltzmann equation with three-phonon, four-phonon and isotope scattering, and wave-like tunnelling between branches, on forces from r²SCAN", "program": "The DFT code, phono3py 4.13 and FourPhonon 1.3, with our own scripts for the force constants", "known_error": "In our tests near 300 K, some in PBEsol, crystals that were too anharmonic for this method or had imaginary modes came out at 0.3 to 4 times the measured value."}, "notes": ["The crystal is taken as perfectly ordered, and any mixing of its elements on one kind of site, as in a solid solution, would usually lower the conductivity, and greatly if their masses differ widely.", "Wavevectors q are in the reciprocal axes of the conventional cell.", "The values leave out spin–orbit coupling.", "The remaining notes are on the crystal's structure and ground state.", "The gap in r²SCAN is typically 20 to 30% too narrow, by our tests.", "With spin–orbit coupling a gap in r²SCAN is usually too narrow, so it needn't be nearer the real one than the gap without."], "caution": "Some of these results are doubtful; see the notes after them.", "values": {"conductivity_W_per_m_K": null}, "structure": {"cell": {"a": 6.404, "c": 7.915}, "sites": [["Rb", "3a", 0, 0, 0], ["I", "3a", 0, 0, 0.4878], ["O", "9b", 0.1445, 0.8555, 0.3796]], "relaxed_in": "r²SCAN", "starting_structure": "a calculated one from the Materials Project"}, "ground_state": {"method": "r²SCAN", "program": "dft", "energy_above_hull_meV_per_atom": 0, "magnetic_order": "none"}, "notes_on_the_results": {"notes": ["The conductivity isn't settled, since at 600 K the calculated widths of its phonons are on average 36.4% of their frequencies, counting none as over 100%, and we trust this perturbation theory only up to 8%. Without four-phonon scattering, whose calculated rates are unsure once they are so high, the mean width would be 10.4%. The fitted force constants give no imaginary phonon.", "The solution itself came to 0.56 W/(m K), as a mean over directions. That and the figures below may be far off, and count as no values. In our tests, crystals that were too anharmonic mostly came out at 0.4 to 0.9 times their measured conductivities, but CuI at 4 times. The force constants were fitted to the forces in 166 randomly displaced supercells, with Born charges found by perturbation theory with r²SCAN.", "By direction, the solution came to 0.62 W/(m K) in the plane of a and b, and 0.44 along c.", "The heat capacity is 2.08 MJ/(m³ K). In displacements as large as classical thermal motion's, the cubic forces are 26% of the harmonic ones. The strongest bonds set that figure, which says little of a loosely held atom. Over all the modes, most of which carry little heat, the phonons' widths are on average 36.4% of their frequencies, and would be 10.4% without four-phonon scattering. Four-phonon collisions make 49% of the scattering of those that carry the heat.", "Half of the heat is carried by phonons below 41 cm⁻¹, and nine tenths below 315, in a spectrum that reaches 803 and whose widest gap runs from 375 to 716. Half is carried by free paths of over 2.1 nm, in modes that hold 1.1% of the heat capacity. Half is carried by phonons that are faster than 1.9 km/s, and half by those that live longer than 0.95 ps. These medians follow whichever modes still carry the heat, so more scattering can raise them.", "By frequency, in steps of 50 cm⁻¹ from zero, the shares of the heat are 61, 22, 3, 2, 0, 0, 4 and 5%, with 3% above 400. By branch, counted from the lowest at each wavevector, the first 6 carry 24, 25, 30, 2, 1 and 1%, and the other 9 together 17%.", "These are the 8 modes with the largest shares of the heat on this mesh of 3,267 wavevectors, each with its number of equivalent wavevectors, its frequency, speed and lifetime, and their joint share: branch 3 at q = (1/11, 0, 0), ×6, 18 cm⁻¹, 3.4 km/s, 3.9 ps, 3.2%; branch 3 at q = (0, 0, 1/9), ×2, 17 cm⁻¹, 3.5 km/s, 9.7 ps, 2.7%; branch 3 at q = (1/11, 0, 1/9), ×6, 28 cm⁻¹, 3.7 km/s, 3.2 ps, 2.6%; branch 2 at q = (1/11, 0, 0), ×6, 12 cm⁻¹, 2.3 km/s, 5.6 ps, 2.1%; branch 3 at q = (0, 1/11, 1/9), ×6, 27 cm⁻¹, 3.6 km/s, 2.5 ps, 2.0%; branch 3 at q = (1/11, 1/11, 1/9), ×12, 37 cm⁻¹, 3.4 km/s, 1.4 ps, 1.6%; branch 2 at q = (0, 1/11, 1/9), ×6, 15 cm⁻¹, 2.0 km/s, 5.8 ps, 1.4%; branch 1 at q = (1/11, 0, 0), ×6, 10 cm⁻¹, 1.9 km/s, 5.0 ps, 1.3%. The modes nearest Γ also stand for the longer waves that the mesh misses, so their shares, and those of the lowest frequencies, depend on the mesh. The four-phonon rates are sampled at random, so the lifetime and share of a mode that is scattered mostly that way can be far off.", "It would be 75% higher without four-phonon scattering, the same with one isotope of each element, and the same by relaxation times. Tunnelling between modes gives 63% of it, or 0.35 W/(m K), which is left out of the shares of the heat above. Our own correction for the longest sound waves, which phono3py's mesh samples poorly, gives 3% of the conductivity. In grains of 100 nm, whose walls scatter every phonon, it is 0.55 W/(m K), or 98% as much. That includes 0.35 W/(m K) of tunnelling, which was calculated again with the walls' scattering added to the modes' widths. Of the heat in those grains, tunnelling aside, half is carried below 42 cm⁻¹ and nine tenths below 343, and the lowest three branches carry 78%. With tunnelling, the conductivity within such a grain is 0.61 W/(m K) along a, 0.61 along b and 0.42 along c. Tunnelling isn't calculated again for the mean values without four-phonon scattering and with one isotope of each element, but is held at 0.35 W/(m K).", "By the fitted force constants, the lowest optical mode at Γ is 78 cm⁻¹, moving the atoms mostly along c, with 67% of its kinetic energy on Rb and 23% on I; and the lowest mode of the waves that double the cell, at q = (0, 1/2, 1), is 22 cm⁻¹, moving the atoms mostly perpendicular to c, with 68% of its kinetic energy on O, 17% on Rb and 15% on I. Under 40 cm⁻¹ the fit can be off by tens of cm⁻¹, and can hide a weak instability. A mode can be low because its atoms are heavy, so these shares needn't show which atom is held most loosely.", "At 600 K its phonons are strongly damped. Heat then also shifts their frequencies, which is left out, and can change the value by a third or more.", "In its harmonic spectrum, by frozen waves, a mode at Γ or on the zone's boundary is too soft, beside the calculation's noise, to be sure of its frequency or that it's real."]}, "run_times": {"this_property": ["Drawing of randomly displaced supercells: 1 s on 4 vCPUs (AMD EPYC).", "r²SCAN single point, 168 runs: from 4 s (20 atoms, 2×2×2 k-mesh) to 18 s (30 atoms, 9 k-points) on 4 vCPUs (AMD EPYC), summing to 27 min.", "r²SCAN single point, 2 runs (30 atoms, 18 k-points): 8 to 9 s each on 16 vCPUs (AMD EPYC).", "r²SCAN DFPT permittivity and Born charges with their ground state (5 atoms, 108 k-points, further k-points of its own for the field's response): 7 s on 4 vCPUs (AMD EPYC).", "phono3py and FourPhonon, phonon Boltzmann transport with three-phonon scattering and randomly sampled four-phonon processes, after a fit of force constants to given forces (5 atoms, 3,267 three-phonon q-points): 3.8 min on 16 vCPUs (Intel Xeon).", "Together these used 2.9 vCPU-hours."]}}